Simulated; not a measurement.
{"formula": "In3Se4", "space_group": "C2/m", "property": "Bader charges", "method": {"name": "r²SCAN+rVV10, with Bader's analysis of the density", "program": "our DFT code", "known_error": "In our tests on over 100 crystals, our DFT code's and VASP's mean charges of an element differed by 0.01 e in the median, and by about 0.3 e at most, in perchlorates, where our DFT code's match a calculation with all the electrons."}, "notes": ["Sites are numbered by element in the order of the structure's list, and are given only where an element's atoms differ by 0.05 e or more.", "A Bader charge is not an oxidation state: in a salt it's usually smaller, and in an alloy it also counts how the atoms share the space.", "Our own script averages the atoms' charges, and gives any maximum of the density on a bond between two like atoms of a non-metal or metalloid to those atoms.", "Electrons between the atoms, as in an electride, count as an atom's unless the density has a maximum there."], "caution": "The crystal's structure or ground state is in some doubt; see the notes after the results.", "values": {"mean_charges_e": {"In": 1.12, "Se": -0.84}, "charges_of_unlike_sites_e": {"In1": 1.01, "In2": 1.18}, "mean_basin_volumes_Å3": {"In": 18.2, "Se": 31.6}}, "structure": {"cell": {"a": 14.485, "b": 3.972, "c": 6.841, "beta": 113.22}, "sites": [["In", "2a", 0, 0, 0], ["In", "4i", 0.2698, 0, 0.289], ["Se", "4i", 0.1241, 0, 0.4575], ["Se", "4i", 0.3609, 0, 0.0048]], "relaxed_in": "r²SCAN+rVV10", "starting_structure": "a calculated one from the Alexandria database"}, "ground_state": {"method": "r²SCAN+rVV10", "program": "our DFT code", "energy_above_hull_meV_per_atom": 50, "magnetic_order": "none"}, "notes_on_the_results": {"notes": ["The remaining notes are on the crystal's structure and ground state.", "Another structure of this formula, one from Alexandria in space group R-3m, lies 38 meV per atom below the crystal."]}, "run_times": {"this_property": ["Our DFT code, r²SCAN+rVV10 single point with Bader charges (7 atoms, 512 k-points): 11 s on 16 vCPUs (AMD EPYC)."]}}